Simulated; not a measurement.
{"series": "A molecule breaks one of a surface atom's bonds (the etchant: H₂O₂; the proton's relay: none; the surface: Si(100)-(2×1), with one H on each dimer atom; the site: 1; the atom's end groups: H; the atom's bonds to the solid: 3; the strain, in %: 2; the kind of bond: one to the solid)", "what_changes": "the bond", "about": "These values are gathered from the members' own records, and the series may have further members that aren't given here. A pair of members is compared in the methods that have both. The methods disagree on it if two put it in opposite orders, each by more than any stated margin, and it's otherwise too close to tell if one is within that margin. Signs are counted likewise. A percentage is null where the mean size is within the margin. Agreement between methods doesn't show that they're right.", "quantities": [{"quantity": "the reaction energy, in eV", "methods_and_checks": ["Plane-wave PAW DFT on slabs in VASP 6.6.1, with no zero-point terms. A learned potential proposed the structures, r²SCAN+rVV10 converged them, and any other method is a single point on those. Where 17 saddles from the same search were set against experiments, mostly for small molecules on silicon and metals, r²SCAN+rVV10's energy from the gas was off by 0.38 eV on average (70% of their mean size), and too low in 16. Against seven measured activation energies of eliminations from silanes, halodisilanes and germanes in the gas, r²SCAN+rVV10 with zero-point terms was off by 0.18 eV on average (8%), and missed our mark on the changes between like reactions (0.28 eV off, or about 100% of their mean size). On those molecules ωB97M-V (7%) and CCSD(T) (5%) met our marks. The highest step of one atom's removal didn't predict the measured activation energies of eight whole etches of Si and SiO₂, and missed our mark. Three of those, all by halogens or their atoms, had a stage for which no path to a stable product was found, and the other five were off by 0.8 eV on average (about 80%). These checks, and any counts of repeated searches, are from calculations in our DFT code, another code. The quickest 26 of 28 steps that were searched afresh in both codes had the same sort of outcome, though in one a search found only a part of the path. Their r²SCAN+rVV10 barriers and other energies differed by a mean 0.018 eV (under 2%), and by at most 0.05 eV but for two reaction energies (0.13 and 0.28 eV), whose searches probably found different products. The other 2 weren't compared. RPBE has no dispersion term, so can put a state that dispersion binds, as it does a large adsorbed molecule, far too high. The methods' agreement is therefore also counted without it."], "members": [{"member": "to *Si (a back bond)", "note": "Its own record lists a doubt. A search for the etchant's first reaction there has a record of its own.", "r²SCAN+rVV10": -4.34, "HSE06-D3(BJ)": -4.17, "rev-vdW-DF2": -4.03, "RPBE": -3.35}, {"member": "to *SiH (a dimer bond)", "note": "Its own record lists a doubt. A search for the etchant's first reaction there has a record of its own.", "r²SCAN+rVV10": -5.34, "HSE06-D3(BJ)": -5.19, "rev-vdW-DF2": -5.02, "RPBE": -4.41}], "agreement": {"margin": 0.03, "all methods but RPBE": {"on_each_member's_sign": {"agree": 2, "disagree": 0}, "on_each_pair's_order": {"agree": 1, "disagree": 0}}, "all methods": {"on_each_member's_sign": {"agree": 2, "disagree": 0}, "on_each_pair's_order": {"agree": 1, "disagree": 0}}, "HSE06-D3(BJ) against r²SCAN+rVV10": {"on_each_member's_sign": {"agree": 2, "disagree": 0}, "on_each_pair's_order": {"agree": 1, "disagree": 0}, "mean_difference": 0.16, "mean_absolute_difference_as_percent_of_the_mean_size": 3.3, "mean_absolute_difference_in_changes_between_members_as_percent_of_their_mean_size": 2.0}, "rev-vdW-DF2 against r²SCAN+rVV10": {"on_each_member's_sign": {"agree": 2, "disagree": 0}, "on_each_pair's_order": {"agree": 1, "disagree": 0}, "mean_difference": 0.315, "mean_absolute_difference_as_percent_of_the_mean_size": 6.5, "mean_absolute_difference_in_changes_between_members_as_percent_of_their_mean_size": 1.0}, "RPBE against r²SCAN+rVV10": {"on_each_member's_sign": {"agree": 2, "disagree": 0}, "on_each_pair's_order": {"agree": 1, "disagree": 0}, "mean_difference": 0.96, "mean_absolute_difference_as_percent_of_the_mean_size": 19.8, "mean_absolute_difference_in_changes_between_members_as_percent_of_their_mean_size": 6.0}}}]}